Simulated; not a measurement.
{"formula": "SrAlGeH", "space_group": "P3m1", "property": "relaxed structure and formation energy", "method": {"name": "r²SCAN", "program": "our DFT code", "known_error": "On compounds other than oxides and halides in our tests, it missed measured formation enthalpies by 0.06 eV per atom and volumes by 1.6% on average. Its competing phases and elements may have used any of our builds. Put on one zero, their energies agreed within 0.13 meV per atom in nine of ten, but about one magnetic run in fifty ended in another state."}, "notes": ["A learned potential took the relaxation's first steps, and DFT finished it. No distortion of lower symmetry was looked for, except any that an order of spins or orbitals brings, so the crystal may be unstable against one.", "The hull is built from a list of measured and predicted phases of these elements, in the same method. Most of those were relaxed by a learned potential and then loosely by DFT, which in a few left the potential's cell as it was.", "The formation energy leaves out zero-point energy, which matters with so much hydrogen.", "The formation energy is relative to fcc Sr (ferromagnetic in r²SCAN, unlike the real metal; the moments lower that metal by about 8 meV per Sr atom), fcc Al, diamond Ge and H₂ molecules.", "Our list of phases has no other structure of this formula, so none was compared."], "structure": {"cell": {"a": 4.24, "c": 4.99}, "sites": [["Sr", "1a", 0, 0, 0], ["Al", "1b", "1/3", "2/3", 0.4578], ["Ge", "1c", "2/3", "1/3", 0.5601], ["H", "1b", "1/3", "2/3", 0.1111]], "relaxed_in": "r²SCAN", "before_relaxation": {"source": "a calculated one from the Materials Project", "space_group": "P3m1", "cell": {"a": 4.266, "c": 4.967}, "sites": [["Sr", "1a", 0, 0, 0], ["Al", "1b", "1/3", "2/3", 0.4534], ["Ge", "1c", "2/3", "1/3", 0.5567], ["H", "1b", "1/3", "2/3", 0.1007]]}}, "values": {"formation_energy_eV_per_atom": -0.614, "energy_above_hull_meV_per_atom": 0, "cohesive_energy_eV_per_atom": 3.51, "band_gap_eV": 1.02, "gap_is_direct": false, "least_direct_gap_eV": 1.58, "density_g_per_cm3": 4.02, "volume_Å3_per_atom": 19.42, "magnetic_order": "none", "dimensions_of_bonding": 3, "is_polar": true, "nearest_neighbours_Å": {"Al–H": 1.73, "Al–Ge": 2.5, "Sr–H": 2.51}, "neighbours": {"Sr": "3 H at 2.51 Å, 3 Ge at 3.29 Å and 3 Al at 3.35 Å [3 more Ge at 3.72 Å]", "Al": "1 H at 1.73 Å, 3 Ge at 2.50 Å and 3 Sr at 3.35 Å", "Ge": "3 Al at 2.50 Å and 3 Sr at 3.29 Å [3 more Sr at 3.72 Å]", "H": "1 Al at 1.73 Å and 3 Sr at 2.51 Å [HAlSr₃ tetrahedron, angles 103 to 115°]"}, "lowest_mixture_of_other_formulas": [{"formula": "SrAl2Ge2", "space_group": "P-3m1", "share_of_atoms": 0.625, "formation_energy_eV_per_atom": -0.489, "structure_is_from": "the Materials Project"}, {"formula": "SrH2", "space_group": "Pnma", "share_of_atoms": 0.375, "formation_energy_eV_per_atom": -0.661, "structure_is_from": "the Materials Project"}], "energy_above_that_mixture_meV_per_atom": -60}, "measured": ["The measured highest infrared-active phonon that isn't an LO mode is about 1250 cm⁻¹, by infrared and inelastic neutron spectroscopy (Kranak et al., Solid State Sciences, 2009)."], "repeats": [{"of": "relaxation and ground state", "report": ["VASP relaxed SrAlGeH again in r²SCAN, from our DFT code's structure but with its own starting spins, with VASP's own PAW files and energies of the elements. Our DFT code's values are in brackets.", "It has space group P3m1, with a = 4.240 Å (4.240 Å), c = 4.978 Å (4.990 Å), and no atom shifted by more than 0.005 Å within the cell.", "Formation energy: −0.617 eV per atom (−0.614).", "Volume: 19.37 Å³ per atom (19.42).", "Gap: 1.03 eV (1.02)."], "run_times": {"this_calculation": ["The learned potential PET-OMat, finite-difference Hessian to precondition DFT's relaxation (4 atoms): 13 s on 4 vCPUs (AMD EPYC)."]}}], "notes_on_the_results": {"notes": ["Through its 3 H, Sr shares corners with 6 Sr (Sr–H–Sr 115°). That count leaves out Al and Ge.", "The relaxed crystal is itself among the listed phases, one from the Materials Project, and the Materials Project or the COD lists a sample in its space group.", "No moments survive from a start with parallel spins.", "The band gap is indirect, from a point near k = (0.01, 0.01, 0.5) to M. The least direct gap lies at M. Here k is in the reciprocal axes of the conventional cell.", "At its size, the gap in r²SCAN is typically 20 to 40% too narrow, by our tests, and can be under half the real one."]}, "run_times": {"relaxation_and_ground_state": ["Our DFT code, r²SCAN single point, 2 runs (4 atoms): 3 s (486 k-points) and 6 s (135 k-points, spin-polarised) on 4 vCPUs (AMD EPYC).", "Our DFT code, r²SCAN relaxation (4 atoms, 135 k-points, 6 steps): 4 s on 4 vCPUs (AMD EPYC).", "Our DFT code, r²SCAN single point with band energies, 4 runs (4 atoms, 135 k-points): from 3 s (bands at 20 k-points) to 6 s (bands at 42 k-points) on 4 vCPUs (AMD EPYC), summing to 18 s.", "Together these used 2.1 vCPU-minutes."]}}